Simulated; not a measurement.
{"material": "amorphous SiO₂/largely crystalline HfO₂ with an oxide layer of 50% Nb and 50% Tm, at 10.9×10¹⁴ cations/cm²", "family": "thinner and thicker dipole layers between amorphous silica and largely crystalline hafnia", "design": {"dopant": "Nb", "codopant": "Tm", "share": 50, "cations": 12}, "added_cations_1e14_per_cm2": {"Nb": 5.44, "Tm": 5.44}, "method": "Learned potentials made this structure. NEP89 quenched the two films, and PET-MAD relaxed them, and then, with every mass set to 25 u, melted the middle of the stack at 5000 K, held it at 3200 K for 4.5 ps, cooled it to 1400 K in 9 ps and then to 100 K, and relaxed it. r²SCAN in our DFT code at 500 eV (PAW, Γ point, dipole correction) then relaxed it for up to 12 steps, towards 0.12 eV/Å. Atoms tagged 0 stayed where the potentials put them, and those tagged 2 moved as one body. The undoped stacks' and crystalline oxides' values were calculated beforehand in our DFT code, with the same PAW files. A threshold shift is the vacuum step of a blank, which is the same stack with a layer of HfO₂, less this stack's. The learned potential is poor for open 4f shells, so it melted Lu in place of Tm, and only the DFT relaxation tells the two apart. There Tm is trivalent, with its 4f electrons held in the core, so their levels are left out of the gap. The blank's layer has as many cations as this one. What HSE06 adds to the blank is taken from a blank with eight. No cell was tested for whether bonds still join the silica to the hafnia.", "check_against_measurements": "At this dose the method failed its check. With La, Al and Y, mean shifts from the blank were 0.37 V off, where predicting no shift gives 0.29, though the three came out in the measured order. From the stack with no layer, which wasn't the check's zero, they were 0.20 V off. The measured values were interpolated or scaled from other doses, and the other elements and quantities are unchecked at this one. No measured shift was compared for Nb. No measured shift was compared for Tm.", "limits": "There is no silicon channel, gate metal or fixed charge, and the layer was put at the interface by hand. The potentials have no explicit long-range electrostatics. PET-MAD's energies favour large dipoles more than r²SCAN's do, so it probably exaggerates differences between layers. The slab's free faces can set its gap. The melt's height is fixed by an assumed volume for each oxide, which the added thickness mostly repeats.", "note": "This is one small glass. Its step scatters from glass to glass by 0.6 to 1.2 V, depending on the layer, so only the mean of many is a prediction. A state's shares are as our DFT code divides it among the atoms, and another division would give other shares.", "caution": "Some of these results are doubtful; see the notes after them.", "zero_of_the_shifts": "The blank only adds HfO₂ to HfO₂, which should shift nothing, yet its vacuum step lies 0.41 ± 0.05 V from that of the stack with no layer, for an unknown cause. So the zero of these shifts is unsure by about that much, and those from the blank were mostly more negative than the measured ones. This layer's mean shift is negative from the blank and positive from the stack with no layer, so the calculation doesn't show which way it moves a threshold.", "threshold_shift_of_all_cells_V": {"mean": -0.107, "standard_error": 0.078, "cells": 128, "mean_from_the_stack_with_no_layer": 0.303}, "r2SCAN": {"vacuum_step_hafnia_less_silica_eV": -0.592, "slab_gap_eV": 3.28, "highest_filled_state_shares": {"O": 0.95, "Si": 0.0, "Hf": 0.05, "Nb": 0.0, "Tm": 0.0}, "lowest_empty_state_shares": {"O": 0.34, "Si": 0.02, "Hf": 0.01, "Nb": 0.61, "Tm": 0.03}, "threshold_shift_V": -0.765, "largest_force_left_eV_per_angstrom": 0.084, "dopants": {"Nb": {"effective_coordination_number": 4.79, "oxygen_bond_angstrom": 1.939, "share_of_its_oxygens_on_Si": 0.2, "share_of_its_oxygens_on_Hf": 0.6}, "Tm": {"effective_coordination_number": 5.32, "oxygen_bond_angstrom": 2.209, "share_of_its_oxygens_on_Si": 0.36, "share_of_its_oxygens_on_Hf": 0.43}}, "Si_O_Si_bridges": 43, "oxygens_on_one_Si": 10, "O_O_bonds": 0}, "structure_from_the_learned_potentials": {"cell_angstrom": [10.5, 10.5, 31.0], "elements": "O Si O Si O O O Si Si Si Si O O O O O O O Si O O O O O O O O Si Si O O O Si Si Si Si O O O O O Si O Si Si O O Si O O O Si Si Si O O Si O O O O O O O O O O Si Si O O Si O O O O Hf O Hf O Hf O O O O O O O Hf O O O O Hf O Hf Hf Hf Hf Hf O O O O O O O O Hf Hf O O O O O O O O Hf Hf O O Hf O Hf O O Hf O Hf O Hf O O Hf O Hf O Hf Hf O Hf O O O O Nb O O Nb O O O O O Tm O Nb Nb O Nb Tm Nb O O O O O O O Tm O O O Tm O Tm Tm O O", "tags": "111000110111011110001100110111010010110011110001111000000001000001000001122112111111121221121221221122221211112111222112122222222112112122121122111111111111111111111111111111111111", "positions_angstrom": [[8.484, 4.992, 12.173], [3.902, 9.336, 14.331], [6.108, 2.336, 10.125], [8.991, 2.382, 6.589], [5.299, 9.043, 7.488], [9.316, 6.219, 5.503], [3.518, 0.342, 14.992], [8.443, 1.1, 11.956], [4.609, 7.704, 8.071], [1.822, 3.411, 11.268], [5.829, 2.22, 11.744], [1.996, 10.248, 10.633], [9.418, 9.768, 7.85], [7.681, 1.188, 18.632], [7.193, 5.078, 9.882], [3.417, 6.698, 11.903], [4.302, 5.184, 9.84], [3.86, 3.095, 8.376], [1.38, 1.75, 6.948], [6.755, 5.609, 5.495], [0.181, 3.496, 11.467], [4.672, 7.699, 9.694], [10.026, 8.776, 5.502], [5.055, 3.831, 6.236], [6.381, 3.727, 12.257], [8.535, 1.454, 10.362], [8.08, 2.36, 7.943], [4.523, 6.5, 10.811], [10.046, 5.032, 11.442], [0.467, 5.757, 14.817], [10.437, 7.407, 7.7], [4.497, 1.983, 12.594], [5.292, 5.45, 6.169], [2.692, 6.386, 6.52], [2.624, 0.893, 9.668], [8.342, 5.941, 9.129], [5.94, 6.272, 11.691], [9.69, 5.592, 9.958], [0.071, 2.704, 6.861], [8.96, 0.892, 5.884], [1.931, 4.36, 9.96], [2.062, 10.08, 12.252], [1.592, 0.889, 13.166], [9.993, 8.819, 11.871], [9.948, 10.167, 6.352], [8.339, 5.241, 7.688], [8.464, 3.611, 5.67], [7.361, 1.649, 9.238], [0.543, 5.964, 12.214], [9.242, 7.79, 12.892], [9.252, 10.238, 12.201], [4.161, 2.634, 6.854], [5.199, 0.071, 8.003], [8.218, 5.172, 6.069], [0.951, 0.298, 6.35], [2.693, 2.35, 6.182], [10.4, 7.28, 6.07], [2.547, 5.174, 7.613], [3.906, 0.121, 8.981], [10.087, 8.635, 10.249], [8.208, 7.57, 8.969], [5.4, 6.366, 7.536], [3.919, 6.022, 5.486], [6.625, 0.3, 8.71], [1.715, 1.569, 8.511], [2.652, 2.099, 10.767], [4.995, 1.237, 6.877], [9.597, 8.398, 8.7], [3.162, 4.442, 8.941], [3.12, 7.67, 7.414], [1.366, 6.71, 5.668], [6.971, 5.068, 11.466], [5.622, 4.594, 19.787], [1.86, 9.762, 25.51], [1.861, 6.264, 25.514], [2.628, 3.942, 20.527], [4.275, 4.591, 21.369], [1.858, 2.761, 25.511], [6.879, 9.907, 19.388], [0.253, 4.417, 19.651], [4.114, 0.859, 21.37], [0.506, 5.903, 21.786], [2.56, 1.468, 18.139], [8.364, 5.92, 20.726], [5.363, 0.878, 19.816], [4.265, 4.514, 23.501], [8.117, 2.886, 20.937], [9.515, 4.52, 23.5], [3.011, 8.012, 25.086], [5.364, 9.8, 21.945], [9.612, 0.511, 16.332], [9.518, 8.012, 23.501], [4.581, 6.814, 17.023], [3.007, 1.012, 25.083], [6.786, 1.014, 23.697], [1.51, 5.966, 20.036], [0.425, 9.762, 23.981], [5.676, 6.264, 23.985], [4.458, 8.052, 21.408], [9.599, 4.448, 21.332], [9.512, 1.018, 23.498], [1.54, 4.514, 23.696], [9.551, 9.766, 25.449], [9.549, 2.766, 25.45], [5.609, 6.26, 21.823], [9.553, 6.264, 25.456], [2.294, 1.285, 20.612], [3.331, 6.426, 20.799], [9.688, 9.154, 17.08], [1.164, 4.748, 16.61], [6.79, 4.515, 23.695], [4.175, 2.779, 15.375], [0.13, 2.774, 21.946], [1.668, 6.527, 17.832], [4.261, 1.013, 23.5], [7.112, 6.263, 25.514], [4.302, 9.765, 25.458], [8.981, 3.036, 15.752], [6.436, 2.619, 19.506], [8.257, 1.014, 25.082], [1.142, 7.952, 20.202], [4.302, 6.261, 25.454], [8.261, 8.013, 25.085], [1.545, 8.013, 23.695], [3.008, 4.511, 25.085], [7.109, 2.766, 25.512], [6.792, 8.012, 23.696], [5.672, 2.765, 23.984], [7.111, 9.762, 25.511], [9.341, 1.237, 21.331], [0.478, 9.761, 18.47], [5.673, 9.762, 23.986], [7.999, 10.363, 20.944], [0.267, 10.133, 21.651], [0.422, 2.764, 23.982], [3.112, 9.161, 17.306], [8.259, 4.514, 25.084], [1.536, 1.013, 23.694], [9.246, 2.06, 17.699], [0.424, 6.265, 23.985], [5.137, 2.722, 21.653], [6.723, 6.276, 19.915], [4.267, 8.019, 23.504], [4.299, 2.763, 25.453], [3.526, 9.608, 12.755], [1.55, 2.856, 14.968], [1.307, 9.761, 20.146], [0.351, 8.164, 15.763], [2.921, 8.034, 14.734], [8.022, 4.997, 16.894], [8.13, 8.795, 18.269], [2.613, 4.124, 17.999], [5.868, 8.105, 19.922], [8.97, 2.135, 13.105], [10.355, 1.639, 19.493], [4.278, 0.828, 17.105], [6.504, 4.31, 15.812], [2.872, 7.516, 16.672], [9.624, 7.102, 14.656], [5.363, 8.95, 14.819], [3.112, 2.189, 14.041], [6.325, 8.216, 16.558], [1.686, 2.685, 19.172], [8.353, 8.172, 15.706], [0.499, 2.986, 17.471], [8.318, 5.694, 14.889], [2.532, 3.803, 12.696], [5.79, 9.932, 17.571], [6.843, 1.061, 12.279], [7.974, 3.66, 18.248], [4.496, 4.429, 16.831], [3.203, 9.462, 20.691], [5.252, 2.678, 17.895], [0.977, 8.902, 12.52], [10.397, 1.617, 14.615], [2.866, 5.388, 15.596], [7.776, 3.766, 14.146], [2.263, 5.987, 13.465], [9.775, 5.551, 17.087], [7.046, 6.282, 17.852]]}, "structure_after_r2SCAN": {"cell_angstrom": [10.5, 10.5, 31.0], "elements": "O Si O Si O O O Si Si Si Si O O O O O O O Si O O O O O O O O Si Si O O O Si Si Si Si O O O O O Si O Si Si O O Si O O O Si Si Si O O Si O O O O O O O O O O Si Si O O Si O O O O Hf O Hf O Hf O O O O O O O Hf O O O O Hf O Hf Hf Hf Hf Hf O O O O O O O O Hf Hf O O O O O O O O Hf Hf O O Hf O Hf O O Hf O Hf O Hf O O Hf O Hf O Hf Hf O Hf O O O O Nb O O Nb O O O O O Tm O Nb Nb O Nb Tm Nb O O O O O O O Tm O O O Tm O Tm Tm O O", "tags": "111000110111011110001100110111010010110011110001111000000001000001000001122112111111121221121221221122221211112111222112122222222112112122121122111111111111111111111111111111111111", "positions_angstrom": [[8.415, 4.907, 12.099], [4.027, 9.19, 14.132], [6.157, 2.354, 10.061], [8.991, 2.382, 6.589], [5.299, 9.043, 7.488], [9.316, 6.219, 5.503], [3.691, 0.188, 14.829], [8.511, 1.08, 11.891], [4.609, 7.704, 8.071], [1.821, 3.388, 11.242], [5.844, 2.209, 11.658], [1.957, 10.166, 10.562], [9.418, 9.768, 7.85], [7.803, 0.968, 18.407], [7.149, 5.124, 9.851], [3.298, 6.7, 11.778], [4.31, 5.183, 9.815], [3.86, 3.095, 8.376], [1.38, 1.75, 6.948], [6.755, 5.609, 5.495], [0.194, 3.545, 11.464], [4.683, 7.712, 9.684], [10.026, 8.776, 5.502], [5.055, 3.831, 6.236], [6.273, 3.739, 12.184], [8.58, 1.414, 10.299], [8.08, 2.36, 7.943], [4.484, 6.51, 10.779], [9.992, 5.033, 11.464], [0.623, 5.497, 14.732], [10.437, 7.407, 7.7], [4.49, 1.855, 12.395], [5.292, 5.45, 6.169], [2.692, 6.386, 6.52], [2.594, 0.845, 9.657], [8.342, 5.941, 9.129], [5.874, 6.276, 11.693], [9.689, 5.601, 9.973], [0.071, 2.704, 6.861], [8.96, 0.892, 5.884], [1.928, 4.344, 9.944], [2.057, 9.938, 12.172], [1.646, 0.745, 13.098], [9.953, 8.765, 11.808], [9.948, 10.167, 6.352], [8.339, 5.241, 7.688], [8.464, 3.611, 5.67], [7.387, 1.632, 9.212], [0.377, 5.98, 12.386], [9.093, 7.718, 12.667], [9.26, 10.2, 12.15], [4.161, 2.634, 6.854], [5.199, 0.071, 8.003], [8.218, 5.172, 6.069], [0.951, 0.298, 6.35], [2.693, 2.35, 6.182], [10.4, 7.28, 6.07], [2.547, 5.174, 7.613], [3.906, 0.121, 8.981], [10.133, 8.641, 10.197], [8.208, 7.57, 8.969], [5.4, 6.366, 7.536], [3.919, 6.022, 5.486], [6.625, 0.3, 8.71], [1.715, 1.569, 8.511], [2.57, 2.039, 10.756], [4.995, 1.237, 6.877], [9.597, 8.398, 8.7], [3.162, 4.442, 8.941], [3.12, 7.67, 7.414], [1.366, 6.71, 5.668], [6.898, 5.075, 11.426], [5.722, 4.388, 19.404], [2.043, 9.527, 25.145], [2.044, 6.029, 25.149], [2.755, 3.659, 20.327], [4.427, 4.355, 21.023], [2.042, 2.527, 25.146], [7.031, 9.652, 19.088], [0.405, 4.168, 19.329], [4.259, 0.592, 21.02], [0.655, 5.666, 21.45], [2.686, 1.34, 17.834], [8.51, 5.664, 20.396], [5.425, 0.602, 19.404], [4.448, 4.28, 23.136], [8.261, 2.638, 20.679], [9.698, 4.285, 23.135], [3.194, 7.778, 24.721], [5.54, 9.564, 21.572], [9.711, 0.305, 16.108], [9.702, 7.777, 23.136], [4.741, 6.66, 16.869], [3.19, 0.778, 24.718], [6.969, 0.78, 23.332], [1.675, 5.726, 19.725], [0.608, 9.527, 23.616], [5.859, 6.029, 23.62], [4.61, 7.817, 21.051], [9.742, 4.198, 21.001], [9.695, 0.784, 23.133], [1.723, 4.28, 23.331], [9.734, 9.531, 25.084], [9.732, 2.532, 25.086], [5.773, 6.026, 21.481], [9.736, 6.029, 25.091], [2.422, 1.006, 20.298], [3.524, 6.168, 20.414], [9.821, 8.918, 16.75], [1.305, 4.546, 16.452], [6.973, 4.281, 23.33], [4.352, 2.69, 15.146], [0.313, 2.528, 21.574], [1.795, 6.384, 17.608], [4.444, 0.779, 23.136], [7.295, 6.029, 25.149], [4.485, 9.53, 25.093], [9.022, 2.866, 15.602], [6.552, 2.39, 19.263], [8.44, 0.78, 24.717], [1.343, 7.716, 19.938], [4.485, 6.027, 25.089], [8.444, 7.778, 24.72], [1.728, 7.779, 23.33], [3.191, 4.277, 24.72], [7.292, 2.531, 25.147], [6.975, 7.778, 23.332], [5.855, 2.53, 23.619], [7.294, 9.528, 25.146], [9.468, 0.979, 21.022], [0.636, 9.448, 18.129], [5.856, 9.528, 23.62], [8.149, 10.087, 20.647], [0.416, 9.88, 21.32], [0.605, 2.53, 23.616], [3.287, 9.001, 17.192], [8.442, 4.28, 24.719], [1.719, 0.778, 23.329], [9.347, 1.85, 17.486], [0.607, 6.03, 23.62], [5.332, 2.472, 21.239], [6.87, 6.041, 19.604], [4.45, 7.785, 23.138], [4.482, 2.529, 25.088], [3.548, 9.47, 12.586], [1.708, 2.738, 14.857], [1.449, 9.521, 19.815], [0.473, 7.963, 15.373], [3.055, 7.908, 14.598], [8.216, 4.787, 16.694], [8.3, 8.564, 17.971], [2.74, 3.987, 17.857], [6.006, 7.866, 19.576], [9.118, 2.099, 12.983], [10.49, 1.337, 19.198], [4.481, 0.606, 16.969], [6.594, 4.221, 15.638], [3.047, 7.365, 16.52], [9.791, 6.856, 14.317], [5.497, 8.745, 14.514], [3.224, 2.037, 13.933], [6.506, 7.968, 16.241], [1.791, 2.448, 18.959], [8.513, 7.89, 15.397], [0.613, 2.752, 17.206], [8.544, 5.432, 14.701], [2.595, 3.767, 12.621], [6.035, 9.708, 17.22], [6.92, 1.147, 12.27], [8.11, 3.461, 18.069], [4.667, 4.292, 16.717], [3.348, 9.231, 20.4], [5.437, 2.462, 17.613], [0.938, 8.798, 12.47], [10.513, 1.522, 14.507], [3.042, 5.25, 15.464], [7.776, 3.589, 13.993], [2.369, 5.862, 13.453], [9.933, 5.356, 16.975], [7.203, 6.096, 17.574]]}, "notes_on_the_results": {"known_limit": "Where our DFT code holds a lanthanide's 4f shell in the core, it uses pslibrary's PAW files with an added f projector. That projector was set by agreement with VASP, so a repeat in VASP isn't wholly independent. "}, "run_times": ["melt and quench of 2 cells with the learned potential PET-MAD, 64 runs (180 atoms): 2,581 to 5,042 s each on 4 vCPUs (AMD EPYC, Intel Xeon).", "r²SCAN relaxation in our DFT code, 128 runs (180 atoms): 157 to 736 s each on 16 vCPUs (AMD EPYC, Intel Xeon).", "HSE06 single point in our DFT code, 4 runs (180 atoms): 952 to 1,019 s each on 16 vCPUs (AMD EPYC)."]}